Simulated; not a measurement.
{"formula": "CoAl2TeO8", "space_group": "Cmmm", "property": "band gap and magnetic moments under pressure", "method": {"name": "r²SCAN+U (U = 2.3 eV on Co), from cells of slightly less and more volume with the shape and atoms relaxed, at 0 K", "program": "dft", "known_error": "In our tests of r²SCAN on nine mostly stiff crystals without moments, the gap's dE/d ln V was on average 1.0 eV from the measured one and its dE/dP 7 meV per GPa, though a soft crystal's error per GPa can be many times that, and those tests say nothing of a magnet's slopes."}, "notes": ["The slopes leave out spin–orbit coupling, which can change them.", "The remaining notes are on the crystal's structure and ground state.", "In our tests on oxides, the gap in r²SCAN with a U missed measured ones by 0.5 eV on average, and was about as often too wide as too narrow.", "r²SCAN+U can choose the wrong magnetic order, or give one to a crystal that really has none."], "caution": "Some of these results are doubtful; see the notes after them.", "values": {"gap_slope_with_pressure_meV_per_GPa": null, "gap_slope_with_log_volume_eV": null, "least_direct_gap_slope_with_log_volume_eV": null, "log_moment_slope_with_log_volume": 1.01, "hydrostatic_bulk_modulus_GPa": 220}, "structure": {"cell": {"a": 6.134, "b": 6.361, "c": 5.801}, "sites": [["Co", "2a", 0, 0, 0], ["Al", "4l", 0, 0.5, 0.2414], ["Te", "2d", 0, 0, 0.5], ["O", "4g", 0.2996, 0, 0], ["O", "4h", 0.3106, 0, 0.5], ["O", "8n", 0, 0.1952, 0.247]], "relaxed_in": "r²SCAN+U (U = 2.3 eV on Co)", "starting_structure": "a calculated one from the Alexandria database"}, "ground_state": {"method": "r²SCAN+U", "program": "dft", "energy_above_hull_meV_per_atom": 76, "band_gap_eV": 0.7, "band_gap_with_spin_orbit_eV": 0.7, "magnetic_order": "antiferromagnetic"}, "notes_on_the_results": {"notes": ["With 2% less and more volume (steps of 0.02 in ln V), and the shape and atoms relaxed, in the same magnetic order, the pressure changes by +4.65 and −4.15 GPa, which is a bulk modulus of 220 GPa. Each 1% of volume changes a by 0.29%, b by 0.51% and c by 0.20%.", "The r²SCAN+U gap changes by −2 meV when squeezed and by +14 meV when stretched. Those make no single slope. The squeezed side alone gives a dE/d ln V of 0.11 eV and the stretched side 0.69, and neither counts as a result.", "The least direct gap changes by +11 meV when squeezed and by −2 meV when stretched. Those make no single slope. The squeezed side alone gives a dE/d ln V of −0.55 eV and the stretched side −0.09, and neither counts as a result.", "The integral of the spin density's size, which is 0.10 μB per atom, changes by −1.77% when squeezed and by +2.25% when stretched, so d ln m/d ln V is 1.01."]}, "run_times": {"this_property": ["r²SCAN+U relaxation in a fixed cell, 6 runs (24 atoms, 180 k-points, spin-polarised): from 19 s (2 steps) to 30 s (4 steps) on 16 vCPUs (AMD EPYC), summing to 2.4 min.", "r²SCAN+U single point with band energies, 3 runs (24 atoms, 180 k-points, bands at 43 k-points, spin-polarised): 17 to 19 s each on 16 vCPUs (AMD EPYC), summing to 53 s.", "Together these used 52 vCPU-minutes."]}}